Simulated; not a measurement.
{"formula": "Sc6Cu5Al", "space_group": "Cmmm", "property": "orbital make-up of the electronic states", "method": {"name": "r²SCAN, with Löwdin's projections of the states", "program": "our DFT code", "known_error": "In our tests on 61 crystals, our DFT code and VASP agreed within 0.05 eV on a centre and 1 point on a share nine times in ten, but another choice of orbitals often changes a share by 10 to 60% of itself, and typically moves a centre by 0.1 eV, or by 0.3 for an early metal's d and 0.7 for a metal's p."}, "notes": ["Our DFT code projects the states on free atoms' orbitals, made orthogonal by Löwdin's method, and our own script averages over energy, so counts and shares are approximate.", "A shell's centre is the mean energy of the middle 80% of its filled states, over all its element's atoms, and its marks are the means around their 10% and 90% points. Its count includes its share of the bonds, so a formally empty shell has one too.", "Energies are from the Fermi level, and states are counted down to −12 eV, or −17 for Sc 3d and Al 3p. A shell may have gaps between its marks, so its centre is a mean and needn't be a level. Weight in a distant band can pull a mark far out, and the centre too.", "Densities of states are of both spins, and are converged to about 5%, except beside narrow peaks and in dips. Those at the Fermi level are averaged over about 0.1 eV, so beside a steep edge they take in its tail.", "The rest of the states lies in shells that aren't named, such as most elements' outer s, or in no orbital, as between the atoms. Most metals' empty p shells aren't projected on, so their neighbours' counts and shares take in part of that weight.", "The d shell of Sc is wide enough to take in part of the neighbours' states, so its weight in the filled states and at the Fermi level can be too high."], "values": {"filled_shells": {"Sc 3d": {"electrons_per_atom": 1.9, "centre_eV": -1.88, "lower_mark_eV": -4.1, "upper_mark_eV": -0.3}, "Cu 3d": {"electrons_per_atom": 9.7, "centre_eV": -3.34, "lower_mark_eV": -3.8, "upper_mark_eV": -2.8}, "Al 3p": {"electrons_per_atom": 2.9, "centre_eV": -2.26, "lower_mark_eV": -4.8, "upper_mark_eV": -0.5}}, "states_at_the_fermi_level_per_eV_per_atom": 0.65, "mean_states_per_eV_per_atom_in_ranges_from_the_fermi_level": {"−1.5 to 0 eV": 0.61, "−0.3 to 0 eV": 0.59, "0 to 0.3 eV": 0.68, "0 to 1.5 eV": 0.87}, "shares_at_the_fermi_level_percent": {"Sc 3d": 62, "Cu 3d": 7, "Al 3p": 6, "the rest": 24}, "states_at_the_fermi_level_per_eV_per_atom_of_its_element": {"Sc 3d": 0.81, "Cu 3d": 0.11, "Al 3p": 0.49}}, "structure": {"cell": {"a": 4.588, "b": 13.866, "c": 6.57}, "sites": [["Sc", "4k", 0, 0, 0.2375], ["Sc", "8n", 0, 0.3294, 0.2475], ["Cu", "2b", 0.5, 0, 0], ["Cu", "4i", 0, 0.1679, 0], ["Cu", "4j", 0, 0.1532, 0.5], ["Al", "2c", 0.5, 0, 0.5]], "relaxed_in": "r²SCAN", "starting_structure": "a calculated one from the Alexandria database"}, "ground_state": {"method": "r²SCAN", "program": "our DFT code", "energy_above_hull_meV_per_atom": 10, "magnetic_order": "none"}, "notes_on_the_results": {"notes": ["Within 1.5 eV of the Fermi level the density of states, per eV and atom and averaged over about 0.1 eV, is highest (1.61) at +0.65 eV. It stays above half of that from +0.33 to +0.78 eV. Within 1.5 eV of the Fermi level it is lowest (0.25) at +0.95 eV."]}, "run_times": {"this_property": ["Our DFT code, r²SCAN single point with density of states (12 atoms, 384 k-points, 2,250-point k-mesh for the density of states): 44 s on 16 vCPUs (AMD EPYC)."]}}